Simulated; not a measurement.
{"step": "SiI2N(C(CH3)(NCH(CH3)2))(CH(CH3)2)* → iPr-amd* + SiI2*", "abbreviations": {"iPr-amd": "N,N'-diisopropylacetamidinate, C8H17N2"}, "face": "NiSi(010)", "about": "Part of a network of reactions for the thermal atomic layer deposition of NiSi on itself. The slab was cut from the crystal at rev-vdW-DF2's lattice (a = 5.156, b = 3.364, c = 5.600 Å), and is 6.7 Å thick, with its lowest 40% of atoms held and Ni and Si outermost. In rev-vdW-DF2 its surface energy is 16% above that of the lowest face that was tried, (111), at chemical potentials midway between those of the film's equilibria with its two neighbouring solids. In rev-vdW-DF2's tests of this slab with Cl, CO and an adatom, a finer k-mesh than the energies' moved an energy of adsorption by up to 0.01 eV (0.9%), a wider cell (where the site was the same) by 0.05 eV (3.9%), and more held layers by 0.03 eV (2.3%), where the percentages are of those energies' mean size. Large adsorbates in the wide cell also shift the top atoms sideways, by up to 0.5 Å, which those tests don't cover. ", "method": "Plane-wave PAW DFT in our DFT code. rev-vdW-DF2 made the structures and vibrations, from starts that learned potentials proposed, and r²SCAN+rVV10, optB88-vdW and RPBE are single points on those structures. optB88-vdW is close kin to rev-vdW-DF2, so their agreement shows little, and RPBE has no dispersion, so it binds large fragments too weakly. A star marks what is adsorbed. Each fragment is alone in its cell on a clean face, where a film that grows is crowded and rough. Energies are electronic, with no zero-point energy unless they say so. The slab is Ni60Si60, with its lowest 48 atoms held, in a cell of 1.73 nm² by 25 Å, with a dipole correction. Its k-mesh is 2×2 shifted for structures and 3×3 shifted for energies, which are extrapolated from a Gaussian smearing of 0.2 eV. Each energy had a search for lower electronic states. rev-vdW-DF2's also tested for a magnet, and the other methods have spin only where it found one. Wavenumbers are with the slab held still, so by the reduced mass the stretch of a bond to one of its atoms is too low, by up to about half where that atom is much the lighter. Reactants and products are each at their lowest found, and apart, from runs that aren't among those timed here. Atoms count as bonded within 1.22 times the sum of their covalent radii plus 0.1 Å, and hollows of different stacking aren't told apart.", "search": "The learned potential PET-MAD began 18 scans and 40 guesses with the bonds half made, and refined the lowest, which it also tried at 24 other places. Another learned potential climbed from 32 copies of the lowest tops. DFT tried 1 of the lowest paths, and a lower one may exist. Moves between sites and conformers are taken to be faster than the step. One calculator jumped between all these structures, which is the likely cause of any warning on its trajectory's energy.", "known_errors": ["Against 15 barriers of small molecules on Ru, Rh, Ir and NiAl, derived from measurements (three are those of functionals that match molecular beams, one of them RPBE), the mean absolute error was 0.41 eV (46% of the mean size) in rev-vdW-DF2, 0.50 (55%) in r²SCAN+rVV10, 0.35 (39%) in optB88-vdW and 0.16 (18%) in RPBE. On average rev-vdW-DF2 put the 7 from the gas 0.56 eV (77%) too low, the 5 splittings on the surface 0.29 eV (31%) too low and the 3 recombinations 0.28 eV (22%) too high. In rev-vdW-DF2, 29 differences between them of over 0.2 eV (0.87 on average) were 58% off, and 86% had the right sign. So rev-vdW-DF2 missed our pass mark (0.2 eV and 25%, with differences under 50% off and 85% right in sign). RPBE met it. Trends between faces are barely tested. No measured case had a halogen, a precursor or a large ligand, or was on Mo or a silicide.", "A random 162 steps were searched again on PET-MAD alone, about three times as hard and from another seed. In rev-vdW-DF2 its top was over 0.1 eV lower (about 14% of a typical barrier) in 24, and that much higher in 11. Only 10 of the lower ones were converged saddles that lead to the products, and those were at most 0.5 eV lower.", "As a test of the program alone, VASP made r²SCAN+rVV10 single points on the same structures for 1099 steps of smaller fragments without spin. Its barriers differed from our DFT code's by a mean 0.004 eV (0.6% of their mean size), and by at most 0.03."], "outcome": "The top is a saddle that was converged on DFT's forces, with a negative curvature along its mode. DFT relaxations from its two sides gave the structures before and after it. Those could stop at 0.05 eV/Å, so either may be a shelf and no true minimum.", "top_above_the_reactants_eV": {"rev-vdW-DF2": 0.58, "r²SCAN+rVV10": 0.73, "optB88-vdW": 0.59}, "reaction_energy_eV": {"rev-vdW-DF2": -1.2, "r²SCAN+rVV10": -1.34, "optB88-vdW": -1.13, "signs": "agree"}, "rates": {"about": "By transition-state theory, at kT/h over the highest in free energy of the top and the two sides, with no tunnelling, diffusion or count of equivalent paths. Where two fragments meet, a constant is per site, and is to be multiplied by both coverages. The adsorbate's atoms vibrate harmonically on a rigid slab, with imaginary modes and those under 50 cm⁻¹ raised to that, which understates the entropy of what is loosely bound.", "°C": [200, 300, 400], "forward": {"rev-vdW-DF2_zero_point_change_to_the_top_eV": 0.0, "rev-vdW-DF2_prefactor_over_the_top_at_300_°C_per_s": "7.5e+12", "log10_rate_constant_per_s": {"rev-vdW-DF2": [6.6, 7.7, 8.5], "r²SCAN+rVV10": [5.0, 6.4, 7.4], "optB88-vdW": [6.5, 7.6, 8.4], "RPBE": [3.8, 5.4, 6.5], "range": [2.8, 2.3, 2.0], "range_without_RPBE": [1.6, 1.3, 1.1]}}, "backward": {"rev-vdW-DF2_zero_point_change_to_the_top_eV": -0.02, "rev-vdW-DF2_prefactor_over_the_top_at_300_°C_per_s": "7.2e+11", "log10_rate_constant_per_s": {"rev-vdW-DF2": [-6.9, -3.7, -1.3], "r²SCAN+rVV10": [-10.0, -6.2, -3.5], "optB88-vdW": [-6.3, -3.1, -0.9], "RPBE": [-11.0, -7.0, -4.2], "range": [4.7, 3.9, 3.3], "range_without_RPBE": [3.7, 3.1, 2.6]}}}, "in_rev-vdW-DF2": {"apart": {"SiI2N(C(CH3)(NCH(CH3)2))(CH(CH3)2)*": "C to 1 Si; N to 1 Si; Si to 1 Si; I to 1 Ni", "iPr-amd*": "N to 1 Si (×2)", "SiI2*": "I to 1 Ni (×2); Si to 2 Si"}, "along_the_path": {"before": {"eV_against_the_top_on_the_structures_mesh": -0.2, "parting_N17–Si28_Å": 1.85, "bonded": "N to 1 Si; Si to 1 Ni; I to 1 Si"}, "top": {"eV_against_the_top_on_the_structures_mesh": 0.0, "parting_N17–Si28_Å": 2.28, "bonded": "N to 1 Si; N to 1 Ni; Si to 2 Ni; I to 1 Si"}, "after": {"eV_against_the_top_on_the_structures_mesh": -0.18, "parting_N17–Si28_Å": 2.98, "bonded": "N to 1 Si; N to 1 Ni; Si to 2 Ni; I to 1 Si"}}, "at_the_top": {"bonds_to_the_slab_Å": {"N6–Si(s)": [1.91], "N17–Ni(s)": [2.07], "Si28–Ni(s)": [2.19, 2.48], "I29–Si(s)": [2.62]}, "own_bonds_Å": {"C1–C5": 1.5, "C5–N6": 1.35, "N6–C7": 1.5, "C7–C9": 1.52, "C7–C13": 1.53, "C5–N17": 1.35, "N17–C18": 1.51, "C18–C20": 1.53, "C18–C24": 1.53, "N17–Si28": 2.28, "Si28–I29": 2.87, "Si28–I30": 2.6}, "bader_charge_e": -0.63, "bader_charges_e": {"C1": 0.03, "C5": 0.96, "N6": -1.36, "C7": 0.3, "C9": 0.01, "C13": 0.02, "N17": -1.15, "C18": 0.29, "C20": 0.02, "C24": 0.01, "I29": -0.35, "I30": -0.42}, "work_function_eV": {"clean": 5.02, "with_it": 4.22}, "d_band_centre_of_the_bonded_atoms_when_clean_eV": -1.77, "largest_move_of_a_slab_atom_Å": 0.43, "wavenumbers_cm-1": "93i 25 34 38 50 68 74 93 97 101 111 137 141 159 181 194 205 219 222 228 241 260 302 318 326 344 354 401 404 421 435 470 574 575 700 750 794 864 892 897 903 934 934 990 1008 1018 1105 1107 1118 1120 1143 1158 1241 1276 1300 1301 1346 1351 1357 1371 1373 1392 1401 1418 1424 1426 1428 1431 1435 1443 1449 1461 1471 2718 2874 2932 2938 2943 2944 2983 2995 2999 3001 3005 3018 3019 3030 3038 3072 3114", "structure_Å": "C1 0.00 0.00 4.16; H2 0.40 -0.81 4.77; H3 0.37 0.94 4.58; H4 -1.10 -0.01 4.24; C5 0.44 -0.14 2.74; N6 0.47 0.93 1.92; C7 0.03 2.28 2.40; H8 -0.15 2.80 1.43; C9 1.14 3.05 3.10; H10 0.82 4.10 3.22; H11 2.07 3.04 2.50; H12 1.38 2.64 4.09; C13 -1.32 2.37 3.12; H14 -2.05 1.64 2.72; H15 -1.25 2.26 4.20; H16 -1.73 3.37 2.91; N17 0.85 -1.34 2.26; C18 0.45 -2.62 2.97; H19 0.55 -3.36 2.16; C20 -1.02 -2.67 3.39; H21 -1.21 -2.28 4.40; H22 -1.66 -2.14 2.68; H23 -1.34 -3.73 3.39; C24 1.40 -3.09 4.07; H25 1.45 -2.43 4.94; H26 2.43 -3.21 3.68; H27 1.07 -4.08 4.41; Si28 3.09 -1.03 1.92; I29 5.20 -2.89 2.50; I30 3.59 0.24 4.13; Si(s) 1.12 0.68 0.15; Ni(s) 1.33 -1.65 0.27; Ni(s) 3.34 -0.07 -0.03; Si(s) 5.45 -3.16 -0.09"}}, "notes": ["Whatever has over nine atoms other than H is in a wider cell than the rest. Each energy is taken against its own cell's clean slab."], "run_times": ["a search for a fragment's poses with the learned potential PET-MAD (150 atoms): 2,412 s on 16 vCPUs (Intel Xeon).", "a search for a step's saddles with the learned potential PET-MAD (150 atoms): 3,365 s on 16 vCPUs (AMD EPYC).", "rev-vdW-DF2 search for a saddle and its ends in our DFT code, with the learned potential PET-MAD choosing the steps, 2 runs (150 atoms): 760 to 1,742 s each on 16 vCPUs (AMD EPYC, Intel Xeon).", "rev-vdW-DF2 relaxation of a slab in our DFT code (120 atoms): 128 s on 16 vCPUs (Intel Xeon).", "rev-vdW-DF2 single point on a slab in our DFT code, with a search for lower electronic states, 3 runs (120 to 150 atoms): 95 to 1,155 s each on 16 vCPUs (Intel Xeon).", "r²SCAN+rVV10 single point on a slab in our DFT code, with a search for lower electronic states, 2 runs (120 to 150 atoms): 395 to 472 s each on 16 vCPUs (AMD EPYC, Intel Xeon).", "optB88-vdW single point on a slab in our DFT code, with a search for lower electronic states, 2 runs (120 to 150 atoms): 119 to 124 s each on 16 vCPUs (AMD EPYC).", "RPBE single point on a slab in our DFT code, with a search for lower electronic states, 2 runs (120 to 150 atoms): 119 to 293 s each on 16 vCPUs (Intel Xeon).", "searches for saddles and their ends with a learned potential, and not DFT (150 atoms): 36 s on one shared H100.", "rev-vdW-DF2 force constants of an adsorbate by finite differences in our DFT code, 5 runs (150 atoms): 1,138 to 5,684 s each on 16 vCPUs (AMD EPYC, Intel Xeon)."]}